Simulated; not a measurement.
{"formula": "Sc4Mg3Sn", "space_group": "R-3m", "property": "magnetic ground state among collinear orders", "method": {"name": "r²SCAN", "program": "dft", "known_error": "On metals with no moment on V to Ni or in an f shell in our tests, it told rightly whether a magnet has a net moment or is an antiferromagnet in 4 of 7, gave moments to 7 of 18 that have no magnetic order, and made weak magnets' moments several times too large. Its competing phases and elements may have used any of our builds. Put on one zero, their energies agreed within 0.13 meV per atom in nine of ten, but about one magnetic run in fifty ended in another state."}, "notes": ["The moments are spins alone, and a site's is that within a sphere whose radius is about 0.4 of its atom's shortest bond.", "A label such as Sc1 counts that element's sites, in the structure's order.", "The values with spin–orbit coupling rest on a further run, with no atom moved and the spins started along c. All the others leave it out."], "caution": "Some of these results are doubtful; see the notes after them.", "values": {"magnetic_order": "antiferromagnetic", "kind_of_order_is_decided_in_this_method": false, "net_moment_μB_per_formula_unit": 0.0, "site_moments_μB": {"Sc1": [0.29, -0.29], "Sc2": [0.15, -0.15]}, "with_spin_orbit": {"sizes_of_spin_moments_μB": {"Sc": {"from": 0.14, "to": 0.32}}}, "without_it_on_the_same_k_points": {"sizes_of_spin_moments_μB": {"Sc": {"from": 0.14, "to": 0.32}}}, "list_of_orders": [{"order": "the ground state's order (spins opposed in 1/3 of the Sc1–Sc1 pairs at 3.56 Å and all at 6.19 Å)", "energy_meV_per_magnetic_atom": -4.3}, {"order": "spins opposed in 1/3 of the Sc1–Sc1 pairs at 3.56 Å and none at 6.19 Å", "energy_meV_per_magnetic_atom": -2.5}, {"order": "parallel spins (0.1 μB on Sc)", "energy_meV_per_magnetic_atom": -0.4}, {"order": "no moments", "energy_meV_per_magnetic_atom": 0.6}]}, "structure": {"cell": {"a": 5.037, "c": 24.711}, "sites": [["Sc", "6c", 0, 0, 0.1253], ["Sc", "6c", 0, 0, 0.3759], ["Mg", "3a", 0, 0, 0], ["Mg", "6c", 0, 0, 0.254], ["Sn", "3b", 0, 0, 0.5]], "relaxed_in": "r²SCAN", "starting_structure": "a calculated one from the Alexandria database"}, "ground_state": {"method": "r²SCAN", "program": "dft", "energy_above_hull_meV_per_atom": 31}, "notes_on_the_results": {"notes": ["By their coarse meshes of k-points, the list's energies can be several meV off.", "The magnetic order is undecided, since the lowest states are too close to rank with confidence. One of them has a net moment of 0.4 μB per formula unit, and the values are for another. Spins are opposed in 1/3 of the Sc1–Sc1 pairs at 3.55 Å and in 1/3 of the Sc1–Sc2 pairs at 3.56 Å. Only some starts reach its moments, and DFT often gives such a metal moments that the real one lacks, so this one's may not be real.", "This is the lowest state found from nine collinear starts. The list's distances and energies, per Sc, are from rougher runs with fewer k-points, on the structure relaxed from parallel spins. With the two compared states relaxed and with the full k-points, this state lies 4.6 meV per Sc below the state that is the list's zero.", "In its magnetic order, a distortion strains the crystal by up to 1.7%, which is averaged out in the structure that is given."]}}